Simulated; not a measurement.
{"formula": "KNp(SO4)2", "space_group": "P-1", "property": "band gap", "method": {"name": "HSE06, without phonons or spin–orbit coupling", "program": "dft", "known_error": "We have no test on such magnets, and in our tests on four magnetic dioxides of actinides HSE06 missed the measured gap by 0.3 eV on average."}, "notes": ["The least direct gap is taken within one spin.", "HSE06's band edges were sought on its k-mesh, at points where the ground state's bands lie at or near their edges, and where its own levels pointed to a narrower gap. So a place that symmetry doesn't fix is usually taken from those bands, and is only rough.", "Spin–orbit coupling, which is left out, splits a partly filled f shell, and may change this gap markedly.", "Coordinates of k are in the reciprocal axes of the conventional cell.", "The remaining notes are on the crystal's structure and ground state.", "A partly filled 5f shell has several states in r²SCAN, and a calculation can end in one that is up to 0.1 eV per atom above the lowest, with another gap and another ranking of the magnetic orders.", "The ground state's moments on neptunium are the spins alone, without the orbital moments that spin–orbit coupling brings. The real moments on neptunium, and their order, may be quite different, or they may vanish.", "r²SCAN puts the filled 5f levels of neptunium too high and the empty ones too low, so the real gap may be much wider than r²SCAN's, as it was by 1.5 to 2 eV in our tests of three dioxides.", "r²SCAN can choose the wrong magnetic order, or give one to a crystal that really has none."], "caution": "The crystal's structure or ground state is in some doubt; see the notes after the results.", "structure": {"cell": {"a": 5.437, "b": 7.007, "c": 8.382, "alpha": 86.26, "beta": 88.03, "gamma": 88.44}, "sites": [["K", "2i", 0.248, 0.348, 0.1808], ["Np", "2i", 0.3183, 0.1801, 0.6969], ["S", "2i", 0.224, 0.6927, 0.547], ["S", "2i", 0.2409, 0.8276, 0.0707], ["O", "2i", 0.0152, 0.716, 0.1041], ["O", "2i", 0.0275, 0.2267, 0.4794], ["O", "2i", 0.2153, 0.549, 0.6825], ["O", "2i", 0.2312, 0.9255, 0.9108], ["O", "2i", 0.2694, 0.9612, 0.199], ["O", "2i", 0.3275, 0.6107, 0.4008], ["O", "2i", 0.3911, 0.8515, 0.5793], ["O", "2i", 0.4616, 0.6963, 0.0778]], "relaxed_in": "r²SCAN", "starting_structure": "a measured one from the Crystallography Open Database"}, "values": {"band_gap_eV": 4.09, "gap_type": "indirect, but nearly direct", "valence_top_at": "near k = (−0.31, 0.49, 0.19)", "conduction_bottom_at": "zone-boundary point k = (0, 0, 0.5)", "least_direct_gap_eV": 4.12, "least_direct_gap_at": "near k = (−0.33, 0.33, 0.25)", "band_gap_with_spin_orbit_eV": null}, "ground_state": {"method": "r²SCAN", "program": "dft", "energy_above_hull_meV_per_atom": 0, "band_gap_eV": 2.1, "band_gap_with_spin_orbit_eV": 1.95, "magnetic_order": "ferromagnetic", "kind_of_order_is_decided_in_this_method": false}, "notes_on_the_results": {"notes": ["Both edges belong to the majority spin.", "HSE06 with spin–orbit coupling isn't set up here for magnets. The change that the coupling makes in r²SCAN would leave a gap of 3.94 eV, but what it does to this partly filled shell there needn't hold in HSE06.", "The remaining notes are on the crystal's structure and ground state.", "The magnetic order is undecided, since the lowest states are too close to rank with confidence."]}, "run_times": {"this_property": ["HSE06 single point with band energies, 2 runs (24 atoms, 24 k-points, bands at 7 k-points, spin-polarised): 11 to 13 min each on 16 vCPUs (AMD EPYC).", "PBEsol+U single point, 2 runs (24 atoms, 8 k-points, spin-polarised): 12 to 29 s each on 4 vCPUs (AMD EPYC).", "PBEsol+U search for the lowest filling of the orbitals (24 atoms, 8 k-points, spin-polarised, light settings): 62 s on 4 vCPUs (AMD EPYC).", "Together these used 6.4 vCPU-hours."]}}